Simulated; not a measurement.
{"material": "amorphous As₄₄Te₅₆", "family": "selector and phase-change alloys", "design": {"base": "Te", "second": "As", "second_percent": 44, "third": null, "third_percent": 0, "fourth": null, "fourth_percent": 0}, "nominal_atomic_percent": {"As": 44.0, "Te": 56.0}, "method": "One cell of this glass, which learned potentials quenched from the melt and DFT then relaxed. One cell's values scatter about the glass's. The melts were cooled under a load, which was chosen to bring six trial glasses near their measured densities. So fast a quench leaves more disorder than a real glass has, and the composition may really crystallise or unmix. VASP then calculated the cells in r²SCAN+rVV10 at one k-point, without spin. A cell counts as relaxed if no force is over 0.15 eV/Å. A learned potential proposes how the ions follow a strain or a field, and directions in which it slides are pinned. That can leave one cell's modulus a fifth too high. The moduli are Voigt's averages, an upper bound. Neighbours are counted within 0.4 Å of the sum of their covalent radii but not across four-membered rings, and their means are over the atoms. The mean bond length averages each kind of bond's median. The formation energy is from the elements' crystals and molecules, whose runs had their own cutoff and k-meshes, with no correction. The electrons' responses are plain r²SCAN's. The spectrum is of independent electrons on a finer mesh, with the empty bands raised by HSE06's shift. Tauc's line is fitted where α is 100,000 to 400,000 per cm. The index is at 1550 nm, from that spectrum alone. The index leaves out the defects' absorption, below the Tauc gap or under 0.25 eV in r²SCAN. A nearly gapless cell's index can be a fifth from the others'.", "check_against_measurements": {"summary": "Against measurements on chalcogenide films and glasses, this method's mean error, and its root-mean-square error in a change, were: density 3% low and 4% (32 cases, and 1 with no value); Young's modulus 14% low and 20% (32 cases); index 7% high and 11% (18 cases); dielectric constant κ 4% high and 24% (8 cases, and 2 with no value); Tauc gap 22% low and 29% (27 cases). Over amorphous materials of all sorts, they were 1% high and 2% for 50 bond lengths, and 1% high and 13% for 53 coordination numbers. Between like materials the Tauc gap did no better than predicting no change. There were too few cases to judge dielectric constant κ. No formation energy or thermal conductivity was compared.", "properties": {"density": {"bar": "met", "least_change_taken_as_resolved": "10%"}, "Young's modulus": {"bar": "missed, with an error in a change of 20%, against a bar of 13% and 44% for predicting no change", "least_change_taken_as_resolved": "22%"}, "refractive index": {"bar": "missed, with an error in a change of 11%, against a bar of 3.5% and 22% for predicting no change", "least_change_taken_as_resolved": "13%"}, "mean bond length": {"bar": "missed, with an error in a change of 2.7% among films, against a bar of 2% and 22% for predicting no change", "least_change_taken_as_resolved": "4%"}, "mean coordination number": {"bar": "missed, with an error in a change of 13% (15% among films), against a bar of 10% and 69% for predicting no change", "least_change_taken_as_resolved": "17%"}}, "failed": {"Tauc gap, between like materials": "an error in a change of 29%, against a bar of 9% and 24% for predicting no change"}}, "atoms_in_the_cell": {"As": 44, "Te": 56}, "density_g_per_cm3": 5.493, "youngs_modulus_gpa": 18.073, "mean_coordination": 2.54, "mean_bond_length_angstrom": 2.654, "formation_energy_ev_per_atom": 0.113, "refractive_index": 4.831, "tauc_gap_ev": 0.527, "bulk_modulus_gpa": 17.533, "shear_modulus_gpa": 6.803, "hse06_gap_between_levels_at_gamma_ev": 0.269, "failures": ["It gave no response to a field. Its gap in r²SCAN is under 0.25 eV, which is too narrow for a finite field."], "structure_from_the_learned_potential": {"cubic_cell_side_angstrom": 14.548, "positions_angstrom": {"As": [[1.097, 11.886, 12.957], [8.448, 4.318, 3.31], [0.742, 0.336, 0.564], [12.15, 5.119, 1.57], [12.206, 3.864, 3.713], [0.727, 9.166, 10.578], [1.522, 12.88, 1.777], [10.052, 7.224, 14.126], [5.357, 5.0, 13.209], [6.503, 4.909, 9.034], [5.72, 2.471, 1.34], [2.632, 7.979, 9.464], [13.413, 1.778, 10.328], [4.755, 2.671, 3.617], [0.327, 11.043, 0.598], [2.471, 8.462, 7.045], [4.351, 10.055, 6.999], [8.447, 5.539, 10.437], [5.583, 2.073, 11.284], [6.594, 11.566, 13.827], [10.459, 10.416, 9.274], [9.133, 8.887, 12.561], [9.045, 11.623, 14.383], [13.065, 9.483, 3.664], [8.53, 0.197, 12.708], [8.659, 13.974, 0.577], [3.075, 4.362, 3.123], [2.942, 12.059, 7.213], [12.028, 10.529, 5.614], [13.946, 2.885, 8.183], [14.492, 3.041, 3.198], [3.459, 9.44, 13.353], [7.513, 11.667, 5.941], [10.17, 1.655, 7.216], [10.903, 8.545, 10.842], [6.027, 13.42, 4.949], [14.432, 10.464, 8.601], [9.963, 12.709, 12.363], [13.785, 7.202, 10.162], [9.88, 9.315, 5.472], [6.71, 4.732, 1.486], [2.323, 4.762, 5.523], [8.591, 10.768, 3.943], [8.669, 11.419, 10.689]], "Te": [[2.433, 9.599, 1.288], [0.849, 10.533, 4.442], [0.636, 6.851, 4.012], [1.074, 3.13, 11.493], [14.465, 13.144, 4.008], [2.431, 0.779, 10.811], [2.551, 7.017, 12.93], [1.833, 0.917, 5.768], [6.84, 2.316, 8.993], [11.735, 11.079, 2.006], [6.247, 13.224, 1.301], [7.159, 4.739, 5.504], [4.592, 10.153, 4.359], [12.183, 4.871, 8.509], [0.685, 14.529, 8.836], [7.414, 3.341, 12.733], [10.37, 7.393, 3.668], [12.929, 5.858, 5.277], [8.704, 1.666, 3.283], [4.091, 6.438, 6.538], [4.963, 13.718, 7.354], [13.264, 0.914, 2.276], [9.695, 4.32, 6.982], [12.325, 8.42, 0.139], [13.727, 13.696, 13.351], [12.557, 11.996, 9.768], [6.862, 8.865, 8.297], [10.502, 12.917, 3.693], [3.734, 3.077, 14.216], [3.201, 0.63, 3.279], [7.128, 7.326, 11.86], [10.573, 1.25, 9.804], [7.092, 1.203, 5.508], [12.661, 1.41, 6.414], [11.67, 3.757, 11.172], [12.447, 10.155, 12.492], [1.047, 5.93, 8.802], [9.645, 12.851, 6.863], [2.933, 11.94, 9.849], [1.222, 6.897, 1.052], [14.475, 4.108, 0.723], [3.519, 2.784, 6.907], [3.195, 13.15, 13.844], [11.642, 1.788, 13.516], [5.827, 9.185, 0.11], [10.265, 3.545, 0.551], [4.876, 6.193, 2.662], [6.145, 14.064, 11.809], [5.004, 10.084, 10.306], [8.051, 13.405, 9.118], [12.943, 8.694, 7.342], [8.503, 8.012, 1.603], [9.208, 7.35, 8.597], [6.797, 8.528, 4.456], [13.606, 5.731, 12.379], [4.457, 5.156, 10.682]]}}, "structure_relaxed_by_dft": {"cubic_cell_side_angstrom": 14.669, "positions_angstrom": {"As": [[1.011, 11.973, 13.092], [8.503, 4.27, 3.222], [0.684, 0.311, 0.591], [12.196, 5.263, 1.621], [12.257, 3.931, 3.738], [0.627, 9.139, 10.688], [1.462, 12.98, 1.855], [10.042, 7.311, 14.294], [5.36, 5.137, 13.304], [6.506, 4.985, 9.055], [5.704, 2.539, 1.351], [2.536, 8.037, 9.488], [13.595, 1.796, 10.167], [4.75, 2.734, 3.644], [0.345, 11.107, 0.645], [2.277, 8.462, 7.047], [4.189, 10.03, 7.1], [8.478, 5.785, 10.378], [5.716, 2.158, 11.444], [6.755, 11.718, 13.948], [10.561, 10.501, 9.405], [9.196, 9.022, 12.691], [9.224, 11.699, 14.498], [13.204, 9.486, 3.69], [8.735, 0.231, 12.943], [8.883, 14.052, 0.683], [3.065, 4.435, 3.139], [2.909, 12.133, 7.44], [12.186, 10.574, 5.644], [14.116, 3.029, 8.064], [14.518, 3.052, 3.197], [3.556, 9.563, 13.466], [7.743, 11.736, 6.07], [10.326, 1.679, 7.011], [11.004, 8.637, 11.016], [6.139, 13.452, 5.145], [14.517, 10.511, 8.74], [10.12, 12.839, 12.476], [13.825, 7.147, 10.172], [9.984, 9.42, 5.438], [6.714, 4.806, 1.486], [2.225, 4.773, 5.516], [8.812, 11.049, 3.946], [8.783, 11.559, 10.823]], "Te": [[2.502, 9.723, 1.304], [0.883, 10.576, 4.425], [0.606, 6.969, 4.019], [1.057, 2.952, 11.501], [14.559, 13.21, 3.987], [2.406, 0.595, 11.007], [2.696, 7.097, 13.097], [1.893, 0.845, 5.714], [6.951, 2.404, 9.143], [11.813, 11.046, 2.001], [6.475, 13.337, 1.36], [7.285, 4.832, 5.441], [4.816, 10.142, 4.558], [12.326, 4.918, 8.474], [0.672, 14.51, 8.982], [7.475, 3.499, 12.877], [10.524, 7.444, 3.67], [13.061, 5.869, 5.351], [8.66, 1.604, 3.357], [3.93, 6.445, 6.607], [5.03, 13.68, 7.544], [13.326, 0.911, 2.234], [9.708, 4.386, 6.939], [12.375, 8.47, 0.144], [13.777, 13.803, 13.476], [12.679, 12.099, 9.893], [6.624, 8.822, 8.064], [10.625, 12.966, 3.751], [3.763, 3.197, 14.281], [3.26, 0.626, 3.24], [7.144, 7.537, 11.851], [10.735, 1.125, 9.535], [7.185, 1.137, 5.682], [12.891, 1.529, 6.274], [11.753, 3.773, 11.149], [12.477, 10.258, 12.607], [1.14, 5.833, 9.05], [9.815, 13.017, 6.993], [3.068, 11.936, 10.051], [1.247, 7.041, 1.05], [14.516, 4.292, 0.8], [3.444, 2.795, 6.903], [3.138, 13.34, 13.777], [11.981, 2.07, 13.607], [5.91, 9.341, 0.071], [10.383, 3.598, 0.523], [4.932, 6.243, 2.818], [6.355, 14.292, 12.036], [5.189, 10.066, 10.574], [8.188, 13.588, 9.23], [12.952, 8.8, 7.468], [8.569, 8.049, 1.71], [9.225, 7.53, 8.499], [6.833, 8.296, 5.085], [13.418, 5.846, 12.429], [4.505, 5.265, 10.771]]}}, "run_times": ["melt and quench on a learned NEP in LAMMPS, and an anneal on PET-MAD-S 1.6, 6 runs (100 atoms): 981 to 1,461 s each on 4 vCPUs (AMD EPYC).", "r²SCAN+rVV10 relaxation in VASP, 6 runs (100 atoms): 538 to 1,918 s each on 16 vCPUs (AMD EPYC, Intel Xeon).", "r²SCAN response to a field in VASP, with no result, 3 runs: 68 to 7,917 s each on 16 vCPUs (AMD EPYC, Intel Xeon).", "r²SCAN+rVV10 elastic constants in VASP, 6 runs (100 atoms): 1,079 to 1,540 s each on 16 vCPUs (AMD EPYC, Intel Xeon).", "HSE06 levels in VASP, 4 runs (100 atoms): 178 to 246 s each on 16 vCPUs (AMD EPYC).", "r²SCAN optical spectrum in VASP, 4 runs (100 atoms): 605 to 764 s each on 16 vCPUs (AMD EPYC, Intel Xeon).", "r²SCAN response to a field in VASP (100 atoms): 3,885 s on 16 vCPUs (AMD EPYC)."]}